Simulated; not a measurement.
{"formula": "Mo4Cr", "space_group": "I4/m", "property": "magnetocrystalline anisotropy and orbital moments", "method": {"name": "r²SCAN with spin–orbit coupling, in the projected form, by second variation, summed by tetrahedra", "program": "dft", "known_error": "On 20 ferromagnetic metals in our tests, given their measured structures and orders, it had the measured easy direction for 16 and the anisotropy constant within a factor of two for 10, but another order can reverse its sign. r²SCAN has no unique form for spins that can tilt. On 60 random magnets with small cells, in the DFT code but with smearing, older PAW data and coarser k-meshes, the spin–orbit part in its multicollinear form, which we trust less, differed from the projected form's by a median of 21%, and had the other sign for 6. In the projected form, second variation came within 10% of self-consistent runs for 56 of the 58 of those that had both."}, "notes": ["The anisotropy is for 0 K, and includes the dipolar energy. We haven't tested the orbital moments against measurements.", "The remaining notes are on the crystal's structure and ground state.", "r²SCAN puts the magnetic metals Cr, Fe and Co too low in energy beside many of their compounds, so one that has been made can seem unstable, most of all where that element is among its competing phases.", "r²SCAN can give a metal moments that are too large, or that the real one lacks, and can choose the wrong order."], "values": {"anisotropy_constant_MJ_per_m3": -0.32, "anisotropy_energy_meV_per_magnetic_atom": -0.15, "easy_plane_at_right_angles_to": "c", "direction_is_clear_of_the_k_point_error": true, "orbital_moments_μB": {"spins along c": {"Mo": -0.004, "Cr": -0.006}, "spins along a": {"Mo": -0.004, "Cr": -0.005}}}, "structure": {"cell": {"a": 6.946, "c": 3.112}, "sites": [["Mo", "8h", 0.2009, 0.3984, 0], ["Cr", "2a", 0, 0, 0]], "relaxed_in": "r²SCAN", "starting_structure": "a calculated one from the Alexandria database"}, "ground_state": {"method": "r²SCAN", "program": "dft", "energy_above_hull_meV_per_atom": 97, "magnetic_order": "antiferromagnetic"}, "notes_on_the_results": {"notes": ["In the calculated order, spins are parallel out to 3.11 Å, and opposed in all of the Cr–Cr pairs at 5.15 Å and in none at 6.22 Å. The real crystal's pattern can be another.", "Spin–orbit coupling is added to the collinear state by second variation. In r²SCAN the spin moments within atomic spheres are Mo ±0.42, Cr ±1.54 μB. The magnetic atoms are taken to be those of Cr.", "The spins lie in the plane at right angles to c. Along c they cost 0.150 meV per magnetic atom more, so K = −0.319 MJ/m³, to within about 0.046 from the k-points and how they are summed.", "In meV per magnetic atom, the energy along a less that along c is made of −0.160 from spin–orbit coupling in second variation with smearing, +0.004 from removing the smearing and +0.007 from the dipolar fields between the atoms (without a sample's shape). Half the change in each element's spin–orbit energy is Mo −0.146, Cr −0.015. That splits what two elements cause together equally between them, and would add up to the first part if second order were exact.", "Orbital moments are means over a site's atoms, projected on orthogonalised (Löwdin) atomic orbitals, in second variation, and positive where parallel to the atom's spin.", "The dipolar part is summed over the spin density of the run without spin–orbit coupling. It leaves out each atom's field on itself, taking an atom to be all the points that lie nearest to it.", "In its projected form, r²SCAN sees the spin density only along the direction that is being tested, so a tilt of the spins away from that direction has no exchange field.", "The finest k-mesh has 2,048 points. The directions' energies are summed on it by tetrahedra, which have no smearing but converge more slowly with the k-mesh. The density, the spin and orbital moments and the elements' shares have a Gaussian smearing of 0.1 eV. The PAW data and the cutoff, of 528 eV, are the defaults of the DFT code."]}, "run_times": {"this_property": ["r²SCAN single point (10 atoms, 256 k-points, spin-polarised): 17 s on 4 vCPUs (Intel Xeon).", "NumPy and SciPy, dipolar sum over the spin density: 4 s on 4 vCPUs (Intel Xeon).", "r²SCAN single point with force-theorem magnetic anisotropy, continued from the converged state (10 atoms, 256 k-points, 2,048-point k-mesh for the non-self-consistent bands, spin-polarised): 5.7 min on 4 vCPUs (Intel Xeon).", "Together these used 24 vCPU-minutes."]}}